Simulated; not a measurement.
{"formula": "RbK2LuV2O8", "space_group": "P-3m1", "property": "spin–orbit splittings at the band edges", "method": {"name": "r²SCAN with spin–orbit coupling", "program": "dft", "known_error": "In our tests on 11 semiconductors with no atom heavier than tellurium, r²SCAN's split-off energies were typically 5% under the measured ones (in Carrier and Wei, arXiv:cond-mat/0403409), while its gaps are usually too narrow, and its spin splittings have had only one test against measurement (Sakano et al., arXiv:1205.3005)."}, "notes": ["The bands, and so the gap, were made self-consistent with spin–orbit coupling, with no atom moved.", "The crystal has an inversion, which with time reversal keeps every level twofold, so no band's spins are split.", "r²SCAN puts lutetium's filled 4f level too high, so it may form the valence top here or mix into it, where a real crystal's doesn't.", "The remaining notes are on the crystal's structure and ground state.", "In a chromate or an alkali metal's vanadate, the gap in r²SCAN can be too wide, as four were by 15 to 23% in our tests."], "structure": {"cell": {"a": 5.884, "c": 7.593}, "sites": [["Rb", "1a", 0, 0, 0], ["K", "2d", "1/3", "2/3", 0.311], ["Lu", "1b", 0, 0, 0.5], ["V", "2d", "1/3", "2/3", 0.7514], ["O", "2d", "1/3", "2/3", 0.9685], ["O", "6i", 0.174, 0.826, 0.6711]], "relaxed_in": "r²SCAN", "starting_structure": "a calculated one from the Materials Project"}, "values": {"r²SCAN_gap_without_the_coupling_eV": 3.8, "r²SCAN_gap_with_the_coupling_eV": 3.77, "valence_top_at": "K", "conduction_bottom_at": "Γ", "valence_spin_splitting_meV": 0, "valence_spin_splitting_coefficient_α_eV_Å": 0, "conduction_spin_splitting_meV": 0, "conduction_spin_splitting_coefficient_α_eV_Å": 0}, "ground_state": {"method": "r²SCAN", "program": "dft", "energy_above_hull_meV_per_atom": 0, "magnetic_order": "none"}, "notes_on_the_results": {"notes": ["Without the coupling, neither edge is a threefold level that lies clear of the other bands, so no split-off energy is given."]}, "run_times": {"this_property": ["r²SCAN+SOC single point with band energies (14 atoms, 48 k-points, with a search for the band edges over many further k-points): 8 s on 16 vCPUs (AMD EPYC)."]}}